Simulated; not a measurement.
{"formula": "Ti3IBr7", "space_group": "P1", "property": "refractive index and optical absorption", "method": {"name": "r²SCAN+U+rVV10 by independent particles, moved to HSE06's gap, without excitons, local fields, phonons or spin–orbit coupling", "program": "dft", "known_error": "We have no test on magnets, and in our tests on 54 other crystals with direct gaps over 1.2 eV, it missed the refractive index measured below the gap by 3% on average."}, "notes": ["In a magnet one shift for all transitions is crude, and those within an ion's own shell, which colour many such crystals, are missing. Local fields would lower the index and the absorption most for light polarised perpendicular to its layers. In our tests on four layered semiconductors, that index less the one within the layers was 0.2 to 0.6 too high, so a large birefringence may be half the real one, and a small one many times too small or of the wrong sign. If p, d or f levels of I form a band edge, spin–orbit coupling mixes them, which can brighten a weak or forbidden transition, though not one that parity forbids, and can shrink the spread between polarisations.", "HSE06 can hold up moments and open a false gap in a compound that is really a metal, as many with one d electron or a mixed valence are.", "The onsets share the error of HSE06's gap. In our tests on 44 magnetic insulators of 3d metals, HSE06 missed the measured gap, mostly an edge of absorption, by 0.7 eV on average, and was usually too wide.", "The remaining notes are on the crystal's structure and ground state.", "In our tests on five chlorides and bromides, the gap in r²SCAN with a U was up to 1.5 eV too narrow.", "r²SCAN+U+rVV10 can choose the wrong magnetic order, or give one to a crystal that really has none.", "With a U, an order of the d orbitals can distort a crystal far more than it really does."], "caution": "Some of these results are doubtful; see the notes after them.", "structure": {"cell": {"a": 6.37, "b": 7.565, "c": 7.566, "alpha": 60.66, "beta": 89.86, "gamma": 89.91}, "sites": [["Ti", "1a", 0, 0, 0], ["Ti", "1a", 0.0013, 0.5002, 0.4882], ["Ti", "1a", 0.9984, 0.493, 0.0067], ["I", "1a", 0.2818, 0.3306, 0.8269], ["Br", "1a", 0.2281, 0.829, 0.8475], ["Br", "1a", 0.2297, 0.8277, 0.3262], ["Br", "1a", 0.2354, 0.3372, 0.3348], ["Br", "1a", 0.7486, 0.6702, 0.1673], ["Br", "1a", 0.7686, 0.1572, 0.1627], ["Br", "1a", 0.7769, 0.1675, 0.6671], ["Br", "1a", 0.7771, 0.6522, 0.6638]], "relaxed_in": "r²SCAN+U+rVV10 (U = 1.4 eV on Ti)", "starting_structure": "a calculated one from the Alexandria database"}, "values": {"refractive_index_at_long_wavelengths": 2.24, "electronic_permittivity": 5.03, "refractive_index_at_589_nm": 2.09, "refractive_index_at_589_nm_by_polarisation": {"at 28° from c": 1.92, "at 56° from b": 2.13, "at 14° from a": 2.19}, "birefringence_at_long_wavelengths": 0.35, "birefringence_at_589_nm": 0.271, "abbe_number": null, "onset_of_direct_absorption_at_1_per_μm_eV": 1.49, "onset_above_band_gap_eV": 0.0, "onset_of_direct_absorption_at_10_per_μm_eV": 1.53, "direct_absorption_at_589_nm_per_μm": 0, "efficiency_of_an_ideal_solar_cell_0.5_μm_thick_by_direct_absorption_percent": 21.4}, "ground_state": {"method": "r²SCAN+U+rVV10", "program": "dft", "energy_above_hull_meV_per_atom": 14, "magnetic_order": "antiferromagnetic"}, "notes_on_the_results": {"notes": ["Every transition is moved up by 0.54 eV, which makes the least direct gap 1.49 eV, as in HSE06. That is also its band gap, to within 0.02 eV.", "The transition across r²SCAN+U+rVV10's least direct gap is weak: its Kane energy 2|p|²/m is 0.13 eV, as a mean over polarisations. No transition at that point up to 3.0 eV higher has a mean Kane energy of 1 eV. But absorption is strong just above that gap, so the transition across the least direct gap doesn't describe the edge.", "Some polarisation reaches 1 per μm at 1.49 eV, but from 1.98 to 2.27 eV none does, and only at 2.37 eV do they all. The first polarisation lies at 24° from c and the last along a, 88° apart. In between, the strongest absorption falls back to 0.00 per μm, at 2.13 eV.", "Up to 8 eV, the mean ε₂, smoothed by 0.1 eV, has 6 peaks, of which the lowest in energy and the most prominent are 4.9 at 1.6 eV, 1.0 at 2.4 eV, 4.2 at 5.6 eV and 4.3 at 6.6 eV.", "The mean index rises by 0.1967 from 656 to 486 nm, for an Abbe number of 5.6, which doesn't count, since the crystal absorbs at or near those wavelengths.", "Sunlight (AM1.5G) offers 29.6 mA/cm² above the band gap of 1.48 eV, of which a film 500 nm thick on a mirror, with no reflection at its front, absorbs 19.8. With only the radiative loss of a perfect absorber with that gap, a film's efficiency would be 21.4%.", "A weaker band lies below the main absorption, and the onset at 1 per μm may be either's.", "The remaining notes are on the crystal's structure and ground state.", "The crystal's relaxation began in space group P3m1 with 11 atoms in the primitive cell, and didn't keep that symmetry.", "Against the structure on which the magnetic orders were first compared, the lowest one's relaxation strains the crystal by up to 1.2% and shifts atoms by up to 0.13 Å."]}, "run_times": {"this_property": ["HSE06 single point with band energies (22 atoms, 16 k-points, bands at 5 k-points, spin-polarised): 1.9 min on 32 vCPUs (Intel Xeon).", "r²SCAN+U+rVV10 single point with independent-particle optics (22 atoms, 72 k-points, 244 bands, k·p interpolation between the k-points, spin-polarised): 7.2 min on 16 vCPUs (Intel Xeon).", "r²SCAN+U+rVV10 single point with independent-particle optics (22 atoms, 72 k-points, 1 k-point for the optics, 65 empty bands, spin-polarised): 7.5 min on 16 vCPUs (Intel Xeon).", "Together these used 5.0 vCPU-hours."]}}